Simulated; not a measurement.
{"title": "H• breaking the last Si–Ge back bond of (*Ge)Si(OH)₃, from the Si side, on Ge(111), with one H on each top Ge atom", "sort": "a radical's attack on the last back bond", "process": "chemical etching, by neutral molecules or atoms in a vacuum, with no ions, light or solvent", "equation": "(*Ge)Si(OH)₃ + H(g) → *Ge• + SiH(OH)₃(g)", "notation": "A star marks an atom that is bound to the rest of the solid, a dot a dangling bond, and (g) one molecule or atom in the gas.", "surface": "Ge(111), with one H on each top Ge atom. In place of one H, a further Si atom with OH, OH and OH was bound to the surface.", "molecules": ["H, hydrogen atom"], "series": [{"series": "A radical breaks one of a surface atom's bonds (the etchant: H; the surface: Ge(111), with one H on each top Ge atom; the site: 1; the bond: to *Ge (a back bond); the atom's bonds to the solid: 1; the atom that the radical attacks: the reacting one; the added atom: Si)", "what_changes": "the atom's end groups", "here": "(OH)₃"}], "method": {"slab": "The slab was cut from the bulk crystal, with 3 bilayers and an H-capped back. The lowest bilayer and its H are held. For this record DFT relaxed all but the 27 held atoms of the slab's 78 (Ge₅₄SiH₂₀O₃), in a periodic cell of 12.00 by 12.00 Å at 120° (1.25 nm²) that is 27.5 Å high.", "dft": "Plane-wave PAW DFT, with a cutoff of 540 eV (around which the plane waves fade out), a 2×2 mesh of k-points shifted from Γ by 0.5 and 0.5 of a step, Gaussian smearing of 0.01 eV and a dipole correction. Each gas is one molecule in a box, at the same cutoff. Structures were converged on r²SCAN+rVV10's own forces, to 0.03 eV/Å unless a doubt says otherwise, by our optimiser, in which a learned potential only chooses the next point. Each energy is then a single point with a search for lower electronic states, magnetic ones included. The values in HSE06-D3(BJ), rev-vdW-DF2 and RPBE are such single points on r²SCAN+rVV10's structures, and not those methods' own minima or saddles. RPBE has no dispersion term, so can put a state that dispersion binds, as it does a large adsorbed molecule, far too high.", "search": "Paths were searched with the potential PET-MAD (PET-MAD-S 1.6, learned from r²SCAN without spin), with D3(BJ) added. From 1 choice of reacting atoms it relaxed 80 poses with the bonds half made, tried to climb from 7 of them to saddles, and drove the bonds from 26 other starts, and found 0 paths. The lowest paths, if any, were then tried in DFT. A lower path, or another reaction altogether, may exist. Any barrier between the gas and the path's start wasn't searched for in DFT. Beside those counts, a second search from 26 new starts, with another learned potential, offered DFT one further path. Paths that begin after some other reaction were refused. The lowest product was also sought by a second search, from new starts. Those searches gave DFT a path over a saddle, with its top at +0.34 eV from the reactants apart in r²SCAN+rVV10. In a further try DFT led the etchant to the bond along 5 open lines, which PET-MAD had helped to choose. On a line, one of the etchant's atoms was held near points 0.2 Å apart while the rest relaxed roughly, and was then let go. Saddles were sought freely from the humps of any line that ended as asked. Of 5 starts, 5 gave the step's new bonds with no other change, and none took the etchant to another atom or bond. The path that is given came from that try.", "clusters": "A value “on a cluster” is the slab's in HSE06-D3(BJ), plus the named method's less HSE06-D3(BJ)'s on H13Ge4O3Si, which is cut from each structure around the reacting atoms, with H on its 9 cut bonds. A gas is its own cluster. Those runs are the DFT code's, all-electron and scalar-relativistic, with the functionals in x2c-TZVPPall with added diffuse functions, and with no counterpoise correction. CCSD(T) is on restricted Hartree–Fock orbitals, with a frozen core and frozen natural orbitals, in x2c-TZVPPall, and MP2 adds the step to x2c-QZVPPall with diffuse functions, without extrapolating. Whatever the cluster leaves out, such as most of a molecule's binding by dispersion, stays the hybrid's. As a test of the cut, the change from r²SCAN+rVV10 to HSE06-D3(BJ) in the reaction energy differs by 0.07 eV between cluster and slab, or 7% of that value.", "zero_point_terms": "They are harmonic, from the vibrations of 12 atoms at and around the reacting bonds, with all the others held.", "warnings": "The optimiser's points go through the program's interface for dynamics, which can warn of a trajectory's energy whenever the search jumps to an unrelated structure. A real change of electronic state at a given structure shows against its single point, and is then listed as a doubt."}, "known_errors": ["For five abstractions of H from silanes and germane by H or Br atoms in the gas, whose measured activation energies are 0.03 to 0.22 eV, r²SCAN+rVV10 and HSE06-D3(BJ) gave no barrier, and CCSD(T) on r²SCAN+rVV10's paths was 67% too low, so all missed our mark. The highest step of one atom's removal didn't predict the measured activation energies of eight whole etches of Si and SiO₂, and missed our mark. Three of those, all by halogens or their atoms, had a stage for which no path to a stable product was found, and the other five were off by 0.8 eV on average (about 80%).", "In a random 44 steps with a whole barrier, a harder search from another seed moved that by a mean 0.04 eV (3%), and lowered no highest saddle by over 0.05 eV, but in two it found only a barrier 0.3 or 0.5 eV (5 or 48%) higher. Of eight with a partial or stray path, it lowered one by 1.05 eV (75% of those barriers' mean). Of 11 with no barrier, it gave a saddle in one. ", "Energies are electronic ones, extrapolated to no smearing, with no zero-point, thermal or entropy terms and no spin–orbit coupling. They hold for this slab and coverage, and the slab's size wasn't varied for this case."], "doubts": ["Semilocal DFT spreads an unpaired electron too widely, which usually lowers a radical's barriers, and can remove them."], "reacting_bonds": {"mechanism_searched": "The radical binds to the reacting Si atom, and the bond parts. An attack on the bond's other atom is another step.", "site_and_mechanism": "directly", "bonds_to_form": ["Si72–H79"], "bonds_to_break": ["Si72–Ge46"]}, "outcome": "No barrier was found along this path. DFT followed it to the reacted state. It starts 0.09 eV below the reactants apart, with the gas's nearest atom 2.5 Å from one of the surface's. The etchant was led in along one line, and was let go 2.0 Å from the atom at which it was aimed. From any point to a later one the energy rose by no more than 0.01 eV. The step's largest rise is from the path's end to the products apart. A free etchant may well be drawn to another atom first.", "values": [{"quantity": "barrier from the path's start to its end", "definition": "No saddle was found, in r²SCAN+rVV10. The other methods didn't test that.", "eV": {"r²SCAN+rVV10": 0.0}}, {"quantity": "largest rise", "definition": "Each method's own largest rise from one state to a later one, between the reactants and the products, among the states that it calculated. In r²SCAN+rVV10 it's from the path's end to the products apart.", "eV": {"r²SCAN+rVV10": 0.25, "CCSD(T) on a cluster": 0.29, "HSE06-D3(BJ)": 0.34, "rev-vdW-DF2": 0.24, "RPBE": 0.0, "ωB97M-V on a cluster": 0.31}, "agreement": "The slab's 3 methods with dispersion span 0.10 eV, or 40% of r²SCAN+rVV10's value.", "zero_point_term_to_add_eV": {"r²SCAN+rVV10": -0.02}}, {"quantity": "reaction energy", "definition": "The energy of the products apart less that of the reactants apart. It's negative where the step releases energy. The surface after was relaxed from this path's end, and may not be in its lowest form.", "eV": {"r²SCAN+rVV10": -1.13, "CCSD(T) on a cluster": -1.05, "HSE06-D3(BJ)": -0.93, "rev-vdW-DF2": -1.3, "RPBE": -1.67, "ωB97M-V on a cluster": -1.09}, "agreement": "The slab's 3 methods with dispersion agree on the sign, and span 0.37 eV, or 33% of r²SCAN+rVV10's value. RPBE, without dispersion, has the same sign as r²SCAN+rVV10.", "zero_point_term_to_add_eV": {"r²SCAN+rVV10": 0.2}}, {"quantity": "reaction energy before anything leaves", "definition": "The energy of the path's end less that of the reactants apart.", "eV": {"r²SCAN+rVV10": -1.38, "CCSD(T) on a cluster": -1.34, "HSE06-D3(BJ)": -1.27, "rev-vdW-DF2": -1.54, "RPBE": -1.54, "ωB97M-V on a cluster": -1.4}, "agreement": "The slab's 3 methods with dispersion agree on the sign, and span 0.27 eV, or 20% of r²SCAN+rVV10's value. RPBE, without dispersion, has the same sign as r²SCAN+rVV10.", "zero_point_term_to_add_eV": {"r²SCAN+rVV10": 0.22}}, {"quantity": "desorption energy of what leaves", "definition": "The energy of the products apart less that of the path's end. It includes the surface's relaxation afterwards, and no barrier to it was searched for.", "eV": {"r²SCAN+rVV10": 0.25, "CCSD(T) on a cluster": 0.29, "HSE06-D3(BJ)": 0.34, "rev-vdW-DF2": 0.24, "RPBE": -0.13, "ωB97M-V on a cluster": 0.31}, "agreement": "The slab's 3 methods with dispersion agree on the sign, and span 0.10 eV, or 40% of r²SCAN+rVV10's value. RPBE, without dispersion, has the opposite sign to r²SCAN+rVV10.", "zero_point_term_to_add_eV": {"r²SCAN+rVV10": -0.02}}], "notes": ["A separate search over sites and conformers found no product of this equation alone that lies more than 0.05 eV below this path's."], "states": {"about": "All of these are r²SCAN+rVV10's, unless a key names another method. An atom's number is its place in the cell, and a bonded neighbour is any atom within about 1.3 times the sum of the covalent radii, which at a saddle can be a mere contact. Energies count from the surface before the step, with any arriving gas far away. Stiff vibrations are the harmonic ones above 1300 cm⁻¹, of the atoms around the reacting bonds alone. Bader's charges are left out where their basins were doubtful, and on a slab with covalent bonds between like atoms, where their signs can mislead. Löwdin's are on another scale, and are too positive by the electrons that their orbitals miss, as their mean shows. Atoms' moments are Hirshfeld's. A slab's gap and edges are those of the whole thin slab at its k-points, surface states and underside included, so they aren't the material's own. Those points omit Γ, so they can overstate even the slab's gap, and serve only to compare states. Where a molecule has no bound empty level, its LUMO is a state of its box. The dipole is the whole cell's, and is positive where its positive end is on top.", "in_order": [{"state": "the surface before the step", "is": "a minimum", "lengths_Å": {"Si72–Ge46": 2.37}, "stiff_vibrations_per_cm": [3789, 3833, 3847], "bonded_neighbours_Å": {"Ge46": "Si72 2.37, Ge39 2.44, Ge37 2.44, Ge40 2.44", "Si72": "O73 1.63, O77 1.63, O75 1.64, Ge46 2.37"}, "loewdin_charges_e": {"Ge46": -0.11, "Si72": 1.54, "mean of all atoms": 0.03}, "gap_eV": {"r²SCAN+rVV10": 1.48, "HSE06-D3(BJ)": 1.82}, "band_edges_from_the_vacuum_eV": {"r²SCAN+rVV10": {"highest_filled": -4.57, "lowest_empty": -3.09}, "HSE06-D3(BJ)": {"highest_filled": -4.76, "lowest_empty": -2.93}}, "dipole_e_Å": 0.09}, {"state": "the arriving gas", "is": "an atom of H", "bonded_neighbours_Å": {"H79": "none"}, "loewdin_charges_e": {"H79": 0.0, "mean of all atoms": 0.0}, "moments_muB": {"molecule": 1.0, "H79": 1.0}}, {"state": "the path's start", "is": "no minimum, but the outer end of the line along which the etchant was led", "energy_eV": -0.09, "lengths_Å": {"Si72–H79": 3.36, "Si72–Ge46": 2.37}}, {"state": "the path's end", "is": "a minimum", "energy_eV": -1.38, "lengths_Å": {"Si72–H79": 1.48, "Si72–Ge46": 3.8}, "stiff_vibrations_per_cm": [2249, 3752, 3871, 3883], "bonded_neighbours_Å": {"Ge46": "Ge39 2.44, Ge37 2.44, Ge40 2.44", "Si72": "H79 1.48, O73 1.63, O77 1.63, O75 1.64", "H79": "Si72 1.48"}, "loewdin_charges_e": {"Ge46": 0.05, "Si72": 1.61, "H79": -0.17, "mean of all atoms": 0.03}, "moments_muB": {"cell": 1.0, "Ge46": 0.51}, "gap_eV": {"r²SCAN+rVV10": 0.68, "HSE06-D3(BJ)": 1.02}, "dipole_e_Å": 0.14}, {"state": "the surface after the step", "is": "a minimum", "bonded_neighbours_Å": {"Ge46": "Ge39 2.44, Ge40 2.44, Ge37 2.44"}, "loewdin_charges_e": {"Ge46": 0.02, "mean of all atoms": 0.03}, "moments_muB": {"cell": 1.0, "Ge46": 0.55}, "gap_eV": {"r²SCAN+rVV10": 0.59, "HSE06-D3(BJ)": 0.92}, "band_edges_from_the_vacuum_eV": {"r²SCAN+rVV10": {"highest_filled": -4.7, "lowest_empty": -4.12}, "HSE06-D3(BJ)": {"highest_filled": -4.86, "lowest_empty": -3.94}}, "dipole_e_Å": -0.01}, {"state": "the leaving gas", "is": "a molecule of SiH₄O₃", "lengths_Å": {"Si72–H79": 1.47}, "stiff_vibrations_per_cm": [2273, 3869, 3883, 3885], "bonded_neighbours_Å": {"Si72": "H79 1.47, O73 1.63, O77 1.63, O75 1.64", "H79": "Si72 1.47"}, "loewdin_charges_e": {"Si72": 1.64, "H79": -0.16, "mean of all atoms": 0.05}, "homo_lumo_gap_eV": {"r²SCAN+rVV10": 7.51, "HSE06-D3(BJ)": 8.08}}]}, "structures": {"about": "Positions in Å of the reacting groups and the atoms that hold them, with the vacuum along +z. The minima and saddles are r²SCAN+rVV10's. The slab is periodic in its plane, so two bonded atoms may be printed a cell apart.", "the path's start": "Ge37 2.01 8.07 14.06; Ge39 4.00 4.62 14.04; Ge40 6.00 8.07 14.04; Ge46 4.00 6.92 14.86; Si72 4.07 6.90 17.22; O73 2.63 6.27 17.68; H74 2.37 6.37 18.60; O75 5.37 6.08 17.76; H76 5.56 5.21 17.38; O77 4.17 8.40 17.88; H78 5.02 8.84 17.85; H79 3.79 3.68 18.13", "the path's end": "Ge37 2.01 8.08 14.07; Ge39 4.01 4.62 14.06; Ge40 5.99 8.06 14.08; Ge46 3.99 6.91 14.88; Si72 5.01 7.48 18.49; O73 3.87 6.78 19.42; H74 3.27 7.36 19.89; O75 6.23 8.19 19.31; H76 6.86 7.63 19.76; O77 4.30 8.68 17.64; H78 4.88 9.39 17.33; H79 5.53 6.37 17.66"}, "run_times": ["relaxations with the learned potential PET-MAD and D3(BJ) (78 atoms): 76 s on 8 vCPUs (AMD EPYC).", "r²SCAN+rVV10 relaxation, with the learned potential PET-MAD choosing the steps, 10 runs (71 to 79 atoms): 52 to 1,776 s each on 16 vCPUs (AMD EPYC, Intel Xeon, Intel Xeon 6975P-C).", "r²SCAN+rVV10 single point, with a search for lower electronic states, 15 runs (71 to 79 atoms): 153 to 1,383 s each on 16 vCPUs (AMD EPYC, AMD EPYC 9755, Intel Xeon, Intel Xeon 6975P-C).", "search for the step's paths with the learned potential PET-MAD and D3(BJ) (79 atoms): 1,838 s on 16 vCPUs (AMD EPYC).", "starts for a second search with the learned potential PET-MAD and D3(BJ) (79 atoms): 157 s on 8 vCPUs (Intel Xeon).", "searches for saddles and their ends with a learned potential, and not DFT (79 atoms): 33 s on one shared H100.", "single points on a second search's paths with the learned potential PET-MAD and D3(BJ) (79 atoms): 88 s on 4 vCPUs (AMD EPYC).", "r²SCAN+rVV10 relaxation of a molecule in the DFT code, with the learned potential PET-MAD choosing the steps, 4 runs (1 to 8 atoms): 21 to 45 s each on 8 vCPUs (AMD EPYC, AMD EPYC 9755, Intel Xeon).", "r²SCAN+rVV10 single point of a molecule in the DFT code, with a search for lower electronic states, 4 runs (1 to 8 atoms): 22 to 28 s each on 8 vCPUs (AMD EPYC).", "r²SCAN+rVV10 search for saddles and their ends in the DFT code, with the learned potential PET-MAD choosing the steps (79 atoms): 8,392 s on 16 vCPUs (Intel Xeon).", "search for the lowest product with the learned potential PET-MAD and D3(BJ) (79 atoms): 87 s on 16 vCPUs (AMD EPYC).", "first guesses at the step's saddles with the learned potential PET-MAD and D3(BJ) (79 atoms): 123 s on 16 vCPUs (Intel Xeon).", "relaxations with a learned potential, and not DFT (71 atoms): 6 s on one shared H100.", "checks of the proposed structures with the learned potential PET-MAD and D3(BJ) (79 atoms): 52 s on 8 vCPUs (Intel Xeon).", "rev-vdW-DF2 single point, with a search for lower electronic states, 2 runs (71 to 78 atoms): 163 to 221 s each on 16 vCPUs (Intel Xeon).", "RPBE single point, with a search for lower electronic states, 2 runs (71 to 78 atoms): 157 to 364 s each on 16 vCPUs (AMD EPYC, Intel Xeon).", "HSE06-D3(BJ) single point, with a search for lower electronic states, 2 runs (71 to 78 atoms): 21 to 26 s each on one H100.", "rev-vdW-DF2 single point of a molecule in the DFT code, with a search for lower electronic states, 3 runs (1 to 8 atoms): 18 to 44 s each on 8 vCPUs (AMD EPYC, AMD EPYC 9755, Intel Xeon).", "RPBE single point of a molecule in the DFT code, with a search for lower electronic states, 3 runs (1 to 8 atoms): 11 to 71 s each on 8 vCPUs (AMD EPYC, AMD EPYC 9755, Intel Xeon).", "HSE06-D3(BJ) single point of a molecule in the DFT code, with a search for lower electronic states, 3 runs (1 to 8 atoms): 20 to 74 s each on 8 vCPUs (AMD EPYC, AMD EPYC 9755, Intel Xeon).", "rev-vdW-DF2 single points on 4 structures in the DFT code, with a search for lower electronic states (79 atoms): 671 s on 16 vCPUs (AMD EPYC).", "RPBE single points on 4 structures in the DFT code, with a search for lower electronic states (79 atoms): 1,304 s on 16 vCPUs (Intel Xeon).", "HSE06-D3(BJ) single points on 4 structures in the DFT code, with a search for lower electronic states (79 atoms): 147 s on one H100.", "r²SCAN+rVV10 force constants by finite differences in the DFT code, 8 runs (71 to 79 atoms): 761 to 7,085 s each on 16 vCPUs (AMD EPYC, Intel Xeon, Intel Xeon 6975P-C).", "r²SCAN+rVV10 force constants by finite differences in the DFT code, 3 runs (1 to 8 atoms): 167 to 331 s each on 8 vCPUs (AMD EPYC, Intel Xeon, Intel Xeon 6975P-C).", "search for open lines to the bond with the learned potential PET-MAD and D3(BJ) (79 atoms): 365 s on 16 vCPUs (Intel Xeon).", "r²SCAN+rVV10 search for a direct attack in the DFT code, with the learned potential PET-MAD choosing the steps, 5 runs (79 atoms): 1,304 to 9,381 s each on 16 vCPUs (AMD EPYC, Intel Xeon).", "rev-vdW-DF2 single points on 3 structures in the DFT code, with a search for lower electronic states (79 atoms): 872 s on 16 vCPUs (Intel Xeon).", "RPBE single points on 3 structures in the DFT code, with a search for lower electronic states (79 atoms): 825 s on 16 vCPUs (AMD EPYC).", "HSE06-D3(BJ) single points on 3 structures in the DFT code, with a search for lower electronic states (79 atoms): 74 s on one H100.", "single points of a molecule or a capped cluster in HSE06-D3(BJ), ωB97M-V, r²SCAN+rVV10, in a triple-zeta basis, in the DFT code, 6 runs (1 to 21 atoms): 4 to 57 s each on 8 vCPUs (AMD EPYC, AMD EPYC 9755).", "CCSD(T) of a molecule or a capped cluster in a triple-zeta basis, with MP2 in a quadruple-zeta one, in the DFT code, 3 runs (20 to 21 atoms): 75 to 493 s each on 32 vCPUs (AMD EPYC, AMD EPYC 9755).", "CCSD(T) of a molecule or a capped cluster in a triple-zeta basis, with MP2 in a quadruple-zeta one, in the DFT code, 2 runs (1 to 8 atoms): 3 to 12 s each on 8 vCPUs (AMD EPYC).", "CCSD(T) of a molecule or a capped cluster in a triple-zeta basis, with MP2 in a quadruple-zeta one, in the DFT code (13 atoms): 170 s on 16 vCPUs (Intel Xeon 6975P-C)."]}